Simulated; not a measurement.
{"formula": "GaMoO3", "space_group": "C2/c", "property": "band gap and magnetic moments under pressure", "method": {"name": "r²SCAN+U (U = 2.7 eV on Mo), from cells of slightly less and more volume with the shape and atoms relaxed, at 0 K", "program": "dft", "known_error": "In our tests of r²SCAN on nine mostly stiff crystals without moments, the gap's dE/d ln V was on average 1.0 eV from the measured one and its dE/dP 7 meV per GPa, though a soft crystal's error per GPa can be many times that, and those tests say nothing of a magnet's slopes."}, "notes": ["The remaining notes are on the crystal's structure and ground state.", "The gap in r²SCAN+U may be too narrow, but a U on Mo or W can also open a gap in a crystal that is really a metal.", "r²SCAN+U can choose the wrong magnetic order, or give one to a crystal that really has none."], "caution": "The crystal's structure or ground state is in some doubt; see the notes after the results.", "structure": {"cell": {"a": 10.967, "b": 9.061, "c": 5.73, "beta": 114.02}, "sites": [["Ga", "8f", 0.2029, 0.0814, 0.1859], ["Mo", "4e", 0, 0.4068, 0.25], ["Mo", "4e", 0, 0.7631, 0.25], ["O", "8f", 0.1081, 0.2515, 0.1519], ["O", "8f", 0.1114, 0.4129, 0.6647], ["O", "8f", 0.1476, 0.0665, 0.8333]], "relaxed_in": "r²SCAN+U (U = 2.7 eV on Mo)", "starting_structure": "a calculated one from the Alexandria database"}, "values": {"gap_slope_with_pressure_meV_per_GPa": 16.7, "gap_slope_with_log_volume_eV": -2.44, "least_direct_gap_slope_with_log_volume_eV": -2.74, "log_moment_slope_with_log_volume": 0.27, "hydrostatic_bulk_modulus_GPa": 146}, "ground_state": {"method": "r²SCAN+U", "program": "dft", "energy_above_hull_meV_per_atom": 92, "band_gap_eV": 2.21, "magnetic_order": "antiferromagnetic"}, "notes_on_the_results": {"notes": ["With 2% less and more volume (steps of 0.02 in ln V), and the shape and atoms relaxed, in the same magnetic order, the pressure changes by +2.98 and −2.86 GPa, which is a bulk modulus of 146 GPa. Each 1% of volume changes a by 0.16%, b by 0.31% and c by 0.48%, and the angles too.", "The r²SCAN+U gap changes by +50 meV when squeezed and by −48 meV when stretched, so dE/d ln V is −2.44 eV and dE/dP is 16.7 meV per GPa.", "The least direct gap changes by +56 meV when squeezed and by −53 meV when stretched, so its dE/d ln V is −2.74 eV and its dE/dP is 18.7 meV per GPa.", "The integral of the spin density's size, which is 0.59 μB per atom, changes by −0.57% when squeezed and by +0.51% when stretched, so d ln m/d ln V is 0.27.", "The remaining notes are on the crystal's structure and ground state.", "The crystal lies 92 meV per atom above another structure of this formula, one from our own calculations in space group C2/m.", "In its magnetic order, a distortion strains the crystal by up to 0.8% and shifts atoms by up to 0.03 Å, which is averaged out in the structure that is given.", "A U works against bonds between atoms of Mo or W, and favours moments in their place: in our tests with r²SCAN, it removed the pairs of MoO₂'s measured structure, and took the real La₂Mo₂O₇ from 9 to 67 meV per atom above the hull. Here such atoms have moments and lie near enough to bond, so those moments, the structure and any gap may be false, and the crystal may seem more stable than it is."]}, "run_times": {"this_property": ["r²SCAN+U relaxation in a fixed cell, 11 runs (40 atoms, 80 k-points, spin-polarised): from 71 s (2 steps) to 2.8 min (5 steps) on 16 vCPUs (AMD EPYC), summing to 21 min.", "r²SCAN+U single point with band energies, 3 runs (40 atoms, 80 k-points, spin-polarised): from 67 s (bands at 54 k-points) to 93 s (bands at 53 k-points) on 16 vCPUs (AMD EPYC), summing to 4.2 min.", "Together these used 6.7 vCPU-hours."]}}